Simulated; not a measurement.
{"formula": "MnPtS4", "space_group": "C2/m", "property": "effective masses", "method": {"name": "r²SCAN+rVV10 without spin–orbit coupling or phonons, as the bare bands' conductivity masses, averaged over each edge's carriers at 300 K", "program": "The DFT code and BoltzTraP2 26.3.1", "known_error": "We have no test on magnets, whose masses depend strongly on the functional."}, "notes": ["The layers lie in the bc plane.", "A carrier's mass is the harmonic mean over directions.", "The distance to the next band is the least at one k-point, among the states within 0.1 eV of the edge.", "The moments are held in their order, which a real crystal may have lost at 300 K. Another order, even of nearly the same energy, can halve or double a heavy mass.", "The remaining notes are on the crystal's structure and ground state.", "Without a U, the gap in r²SCAN+rVV10 of a compound with moments on an open d shell can be several times too narrow.", "r²SCAN+rVV10 can choose the wrong magnetic order, or give one to a crystal that really has none."], "caution": "Some of these results are doubtful; see the notes after them.", "structure": {"cell": {"a": 12.449, "b": 3.458, "c": 5.957, "beta": 118.3}, "sites": [["Mn", "2a", 0, 0, 0], ["Pt", "2d", 0, 0.5, 0.5], ["S", "4i", 0.117, 0, 0.4457], ["S", "4i", 0.3829, 0, 0.0453]], "relaxed_in": "r²SCAN+rVV10", "starting_structure": "a calculated one from the Alexandria database"}, "values": {"electron_mass_mₑ": 0.92, "electron_masses_by_direction_mₑ": {"at 6° from c": 0.65, "along b": 0.86, "at 6° from the normal to the bc plane": 1.8}, "electron_mass_within_layers_mₑ": 0.74, "electron_density_of_states_mass_mₑ": 3.0, "effective_density_of_conduction_states_at_300_K_per_cm3": 1.3e+20, "distance_to_the_next_conduction_band_of_its_spin_eV": 0.0, "hole_mass_mₑ": 0.84, "hole_masses_by_direction_mₑ": {"at 2° from a": 0.39, "along b": 1.2, "at 2° from the normal to the ab plane": 5.4}, "hole_mass_within_layers_mₑ": 1.2, "hole_density_of_states_mass_mₑ": 1.8, "effective_density_of_valence_states_at_300_K_per_cm3": 6.2e+19, "distance_to_the_next_valence_band_of_its_spin_eV": 0.33}, "ground_state": {"method": "r²SCAN+rVV10", "program": "dft", "energy_above_hull_meV_per_atom": 28, "magnetic_order": "antiferromagnetic"}, "notes_on_the_results": {"notes": ["HSE06 puts a band edge in another valley, so the masses may differ from these.", "The magnetic cell is twice as large as the crystal's primitive cell. That folds the bands, so the next band can be the same one, brought from another wavevector."]}, "run_times": {"this_property": ["r²SCAN+rVV10 single point with band energies, 7 runs (12 atoms, 225 k-points, spin-polarised): from 15 s (bands at 64 k-points) to 39 s (bands at 320 k-points) on 16 vCPUs (AMD EPYC), summing to 2.8 min.", "BoltzTraP2, band interpolation and Boltzmann transport (12 atoms, 12 bands, 656 irreducible k-points): 32 s on 4 vCPUs (AMD EPYC).", "Together these used 47 vCPU-minutes."]}}